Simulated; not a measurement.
{"formula": "K2GeAs2", "space_group": "Ibam", "property": "self-trapping of a carrier as a small polaron", "of": {"carrier": "hole"}, "method": {"name": "r²SCAN+rVV10 supercell at one k-point, searched from several distortions in PBEsol, with the carrier's self-interaction avoided by taking its energy from an orbital of the distorted, neutral cell and its forces from a run with a twentieth of it", "program": "VASP 6.6.1, with our DFT code for the permittivities", "known_error": "In 34 cases in oxides and halides, of which only three were free holes, it agreed with measurement on whether a carrier traps itself."}, "notes": ["A starting distortion around a single atom was calculated for As, and for no other element."], "caution": "The crystal's structure or ground state is in some doubt; see the notes after the results.", "structure": {"cell": {"a": 6.957, "b": 13.291, "c": 6.528}, "sites": [["K", "8j", 0.1662, 0.3575, 0], ["Ge", "4a", 0, 0, 0.25], ["As", "8j", 0.1736, 0.1039, 0]], "relaxed_in": "r²SCAN+rVV10", "starting_structure": "a measured one from the Crystallography Open Database"}, "values": {"trapping_energy_eV": 0.0}, "ground_state": {"method": "r²SCAN+rVV10", "program": "our DFT code", "energy_above_hull_meV_per_atom": 0, "magnetic_order": "none"}, "notes_on_the_results": {"notes": ["The supercell has 50 atoms, and its images lie 12.3 Å apart. In that cell, at one mean-value k-point, away from Γ, VASP relaxed one starting distortion with PBEsol, in which it never bound the hole, and then that one with r²SCAN+rVV10. In r²SCAN+rVV10, at that k-point, the undistorted cell's highest filled orbital is 86% on As and 14% on K, counting only what lies within spheres about the atoms.", "No self-trapped hole was found. From the likeliest starting structure it spread too far to count as localised in both functionals, even when the forces that it exerts on the atoms were artificially increased. So the trapping energy is given as 0. A large polaron, wider than the cell, isn't ruled out.", "The remaining notes are on the crystal's structure and ground state.", "At its size, the gap in r²SCAN+rVV10 is typically 20 to 40% too narrow, by our tests, and can be under half the real one."]}, "run_times": {"this_property": ["Our DFT code, r²SCAN single point, 2 runs (10 atoms): 6 s (32 k-points) and 16 s (128 k-points) on 4 vCPUs (AMD EPYC).", "Our DFT code, r²SCAN single point with band energies, 3 runs (10 atoms, 32 k-points): from 12 s (bands at 17 k-points) to 22 s (bands at 61 k-points) on 4 vCPUs (AMD EPYC), summing to 46 s.", "Our DFT code, r²SCAN DFPT Γ-point phonons, permittivity and Born charges with their ground state (10 atoms, 75 k-points, further k-points of its own for the field's response): 53 s on 16 vCPUs (Intel Xeon).", "pydefect, finite-size charge corrections, 2 runs: 2 s each on 4 vCPUs (Intel Xeon)."]}}